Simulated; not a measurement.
{"subject": "A step of wet etching: the Ge–Si bond of GeH₂(OH)–SiH₃, attacked in water by HO₂⁻, as an oxidant, with 3 further water molecules", "context": "The cluster is a free molecule that stands for one site of SiGe, with no lattice to hold it. The etchant is met in the SC-1 clean. Clusters and etchants are crossed systematically, so this needn't be a workable etch, and one step's rate isn't a film's etch rate.", "cluster_smiles": "[OH][GeH2:1][SiH3:2]", "etchant_smiles": "[O-:3][OH:4]", "numbered_atoms": "1 is the centre, 2 leaves it, and 3 or an atom like it attacks, and parts from 4. Protons on N, O, S and halogens are free to move, so the names are of the starting forms.", "total_charge": -1, "method": {"search": "A learned potential (OrbMol-v2), with a correction for the solvent that we fitted to DFT, searched at random for the complexes, intermediates and saddles, with protons passing directly or by way of the other molecules. It kept only paths on which the named etchant breaks the named bond, though a water may bind the centre too, and which leave the cluster's other bonds whole. So an attack by another of the molecules, on another bond or on a capping group may be faster. Most of that search ran on a quicker network that we taught to copy the potential, which then refined the lowest. All structures are closed shells, so no path by way of radicals, or of the solid's own electrons and holes, was searched.", "structures_and_vibrations": "B3LYP-D4 in PySCF, in a C-PCM continuum of water with SMD's radii (but at least 2 Å for metals), then converged the lowest candidates, followed each saddle downhill to both its ends by relaxations in short steps, and gave the vibrations, by differences of its forces. Its basis is def2-SVP on H to F, and def2-TZVP on heavier atoms without the main groups' f functions, with diffuse functions on N, chalcogens and halogens. Every structure, vibration and energy here is from DFT or beyond. ", "energies": "Final energies are single points by PySCF, in the def2-TZVPD basis with density fitting, in SMD's continuum of water at 25 °C, with SMD18's radii for Br and I and at least 2 Å for each metal. Elements past Kr have def2's scalar-relativistic core potentials, and there is no other relativity, no spin–orbit coupling and no counterpoise correction. The second continuum is C-PCM, with 1.2 times the van der Waals radii (1.32 Å for H, and at least 2.4 Å for metals) and no surface tensions. The values in a vacuum are on the same structures. There most ions with two or more negative charges don't bind their last electrons, which only the basis holds in. CCSD(T) is a composite estimate of its basis limit in a vacuum, with ωB97M-V's solvation energy added: Hartree–Fock in quadruple zeta, MP2's correlation extrapolated from triple and quadruple zeta (both by PySCF), and Psi4's DLPNO-CCSD(T) less its local MP2 in triple zeta, with its normal cut-offs, but for a tight one on pairs and looser ones on triples. The bases are jun-cc-pV(n+d)Z for H, B to F and Al to Cl, cc-pwCVnZ for the d block, and aug-cc-pwCVnZ less its highest diffuse shell for the heavier p block, with core potentials from Cu on. The d block's outer cores and the heavier p block's d shells are correlated, and other cores are frozen. On 14 small reactions of ours, the local approximation was 0.014 eV (0.6% of their mean size) from canonical CCSD(T) on average, and at most 0.04 eV (3%), and bound every complex a little too weakly.", "charges_and_bond_orders": "Charges, Wiberg's bond orders (both in intrinsic atomic orbitals) and frontier levels are ωB97M-V's in SMD. Atoms are numbered by their lines in that point's own structure, and angles are in degrees.", "free_energies": "A free energy adds to each method's energy the zero-point and thermal terms of a rigid rotor and harmonic oscillator, with Grimme's free-rotor entropy for soft modes, at 1 mol/L. Each state is the lowest arrangement that was found for it, with no symmetry number or entropy of conformers, so values are for one bond. Changes of conformer and of hydrogen bonds, the moves of protons away from an intermediate's centre or within the reactants' and products' complexes, and a metal's uptake of water are all taken to be fast.", "barriers_and_rates": "The barrier is the largest rise in free energy along the path, from the separate reactants, their complex, or any intermediate that is reached before that rise's top. B3LYP-D4, with estimated thermal terms, judges which minima off the path are so reached. But where such a minimum seemed deep enough to raise the barrier, and its way in lay within about 30 kJ/mol of that top, ωB97M-V at 25 °C settles it for all methods. Every method's barrier is along the path that is lowest by ωB97M-V, which needn't be its own lowest. Rates are Eyring's, with no tunnelling or recrossing. The continuum is that of pure water at 25 °C at every temperature, which is a rough stand-in for a hot or concentrated bath, and its own entropy is counted in the energy. Bringing molecules together costs a gas's entropy here, so a barrier from the separate reactants probably grows too fast with temperature, by roughly 15 kJ/mol in 100 K, and these rates give no reliable activation energy."}, "known_errors": "These calculations missed their check against measurements, in every method. On 31 measured rates of molecules in water, ωB97M-V's barriers are 13 kJ/mol (17%) off on average, which is over a hundredfold in rate. It orders 49 of 53 clearly different pairs of molecules' rates rightly, but its differences are about as far off as the measured ones are large. Against 19 etch rates of Si, Ge and their compounds, each taken as one site's barrier, it's 27 kJ/mol (30%) off, and orders only 16 of 21 clear pairs rightly, so it doesn't predict selectivities. Its 22 activation energies are 30 kJ/mol (51%) too low on average. No molecule tested an oxidation, fluoride's attack on Si, or any bond of Si or Ge but Si–O, and nothing tested HfO₂, ZrO₂, a low-k film or any III–V compound but AlN. For bonds of Ge, ωB97M-V rightly makes SiGe slower than Si in TMAH, but with a barrier 40 kJ/mol (46%) too high. That of Ge in H₂O₂ is 57 (83%) too high, which wrongly makes it slower than Si there, though it really etches far faster. In our oxidations by peroxides, ωB97M-V is on average 14 kJ/mol (about 12% of the barrier) above CCSD(T) at 100 highest saddles whose O–O is over 1.7 Å, by up to 49, but on average level with it at 292 shorter ones. So a barrier with a long O–O is probably too high, and its choice between two mechanisms with unlike O–O lengths is unreliable. The products' complex is the lowest oxidised form that was found, which may lie further steps beyond the last saddle. In our own tests, three new searches in place of the one, with an earlier and less thorough way of following them up, moved 102 barriers by 4 kJ/mol (6%) on average, 13 of them by over 10, and by at most 26. Converging and vibrating the structures again in a triple-zeta basis on every atom moved 21 smaller cases' barriers by 1.2 kJ/mol (1.4%) on average, and by at most 4. The forces leave out the grid's response. Adding it, on a finer grid, moved 34 structures' free energies by 0.3 kJ/mol on average (0.4% of a typical barrier), and by at most 3.", "separate_reactants": {"about": "The zero of every level is the cluster alone at 1 mol/L, and the etchant together with its waters at 1 mol/L, each in the continuum. The etchant's waters are arranged as in a further search, for forms with fewer hydrogen bonds, whose softer vibrations lower the free energy. ", "cluster": {"centre": "Ge2", "centre's_charge": 0.67, "centre's_neighbours": [{"atoms": "Ge2–Si3", "group": "SiH₃, which leaves", "length_ang": 2.39, "bond_order": 0.98, "charge": 0.43}, {"atoms": "Ge2–O1", "group": "OH", "length_ang": 1.836, "bond_order": 0.74, "charge": -0.9, "hydrogen_bonds_accepted": 0, "angle_from_the_leaving_atom": 104}, {"atoms": "Ge2–H5", "group": "H", "length_ang": 1.544, "bond_order": 0.93, "charge": -0.11, "angle_from_the_leaving_atom": 114}, {"atoms": "Ge2–H6", "group": "H", "length_ang": 1.544, "bond_order": 0.93, "charge": -0.11, "angle_from_the_leaving_atom": 114}], "highest_filled_eV": -10.157, "lowest_empty_eV": 1.017}, "etchant_with_its_waters": {"molecules": "HO₂⁻ + 3 H₂O", "highest_filled_eV": -8.871, "imaginary_modes_counted_as_real_per_cm": ["54i"]}}, "mechanism": "oxidation in several steps", "lowest_path_found": [{"point": "the reactants' complex", "molecules": "GeSiH₅O⁻ + H₂O₂ + 3 H₂O", "free_energy_at_25_C_kJ_per_mol": {"ωB97M-V": 27.8, "PBE0-D3(BJ)": 19.4, "r²SCAN-D4": 15.7, "LC-ωPBE-D3(BJ)": 27.5, "CCSD(T)": 27.1, "ωB97M-V in C-PCM": 18.3}, "energy_without_thermal_terms_by_ωB97M-V_kJ_per_mol": -37.0, "centre": "Ge2", "centre's_charge": 0.64, "centre's_neighbours": [{"atoms": "Ge2–Si3", "group": "SiH₃, which leaves", "length_ang": 2.402, "bond_order": 0.96, "charge": 0.38}, {"atoms": "Ge2–O1", "group": "O", "length_ang": 1.785, "bond_order": 0.86, "charge": -0.95, "hydrogen_bonds_accepted": 3, "angle_from_the_leaving_atom": 110}, {"atoms": "Ge2–H10", "group": "H", "length_ang": 1.553, "bond_order": 0.92, "charge": -0.13, "angle_from_the_leaving_atom": 111}, {"atoms": "Ge2–H11", "group": "H", "length_ang": 1.553, "bond_order": 0.92, "charge": -0.13, "angle_from_the_leaving_atom": 110}]}, {"point": "saddle 1", "what": "Between the two ends of its descents, Si3–O4 forms and H18 moves from O4 to O7.", "unstable_mode_per_cm": "512i", "that_mode_mostly_changes": ["O4–H18", "O7–H18"], "free_energy_at_25_C_kJ_per_mol": {"ωB97M-V": 42.9, "PBE0-D3(BJ)": 38.7, "r²SCAN-D4": 32.2, "LC-ωPBE-D3(BJ)": 46.1, "CCSD(T)": 50.6, "ωB97M-V in C-PCM": 35.3}, "energy_without_thermal_terms_by_ωB97M-V_kJ_per_mol": -24.3, "centre": "Ge2", "centre's_charge": 0.64, "centre's_neighbours": [{"atoms": "Ge2–Si3", "group": "SiH₃, which leaves", "length_ang": 2.391, "bond_order": 0.97, "charge": 0.44}, {"atoms": "Ge2–O1", "group": "OH", "length_ang": 1.838, "bond_order": 0.73, "charge": -0.87, "hydrogen_bonds_accepted": 1, "angle_from_the_leaving_atom": 113}, {"atoms": "Ge2–H10", "group": "H", "length_ang": 1.547, "bond_order": 0.94, "charge": -0.11, "angle_from_the_leaving_atom": 111}, {"atoms": "Ge2–H11", "group": "H", "length_ang": 1.545, "bond_order": 0.94, "charge": -0.1, "angle_from_the_leaving_atom": 113}], "other_changing_bonds": [{"atoms": "Si3–O4", "length_ang": 2.587, "bond_order": 0.1}, {"atoms": "O4–H18", "length_ang": 1.262, "bond_order": 0.38}, {"atoms": "O7–H18", "length_ang": 1.165, "bond_order": 0.48}]}, {"point": "intermediate 1", "what": "an intermediate with the bond whole", "molecules": "GeSiH₇O₃⁻ + 3 H₂O", "free_energy_at_25_C_kJ_per_mol": {"ωB97M-V": 23.7, "PBE0-D3(BJ)": 23.6, "r²SCAN-D4": 16.9, "LC-ωPBE-D3(BJ)": 31.8, "CCSD(T)": 26.4, "ωB97M-V in C-PCM": 10.0}, "energy_without_thermal_terms_by_ωB97M-V_kJ_per_mol": -52.7, "centre": "Ge2", "centre's_charge": 0.57, "centre's_neighbours": [{"atoms": "Ge2–Si3", "group": "SiH₃(O), which leaves", "length_ang": 2.401, "bond_order": 0.92, "charge": 0.54}, {"atoms": "Ge2–O1", "group": "OH", "length_ang": 1.858, "bond_order": 0.69, "charge": -0.88, "hydrogen_bonds_accepted": 1, "angle_from_the_leaving_atom": 112}, {"atoms": "Ge2–H10", "group": "H", "length_ang": 1.551, "bond_order": 0.94, "charge": -0.12, "angle_from_the_leaving_atom": 115}, {"atoms": "Ge2–H11", "group": "H", "length_ang": 1.552, "bond_order": 0.94, "charge": -0.11, "angle_from_the_leaving_atom": 115}]}, {"point": "saddle 2", "what": "Between the two ends of its descents, Ge2–O4 forms, Ge2–Si3 breaks and O4–O5 breaks.", "unstable_mode_per_cm": "312i", "that_mode_mostly_changes": ["O4–O5", "Ge2–O4"], "free_energy_at_25_C_kJ_per_mol": {"ωB97M-V": 47.0, "PBE0-D3(BJ)": 41.6, "r²SCAN-D4": 16.9, "LC-ωPBE-D3(BJ)": 74.4, "CCSD(T)": 40.0, "ωB97M-V in C-PCM": 32.6}, "energy_without_thermal_terms_by_ωB97M-V_kJ_per_mol": -27.6, "centre": "Ge2", "centre's_charge": 0.46, "centre's_neighbours": [{"atoms": "Ge2–Si3", "group": "SiH₃(O), which leaves", "length_ang": 2.596, "bond_order": 0.56, "charge": 0.77}, {"atoms": "Ge2–O1", "group": "OH", "length_ang": 1.894, "bond_order": 0.66, "charge": -0.82, "hydrogen_bonds_accepted": 2, "angle_from_the_leaving_atom": 110}, {"atoms": "Ge2–O4", "group": "O(O)(Si)", "length_ang": 2.601, "bond_order": 0.15, "charge": -0.58, "hydrogen_bonds_accepted": 0, "angle_from_the_leaving_atom": 39}, {"atoms": "Ge2–H10", "group": "H", "length_ang": 1.574, "bond_order": 0.91, "charge": -0.15, "angle_from_the_leaving_atom": 112}, {"atoms": "Ge2–H11", "group": "H", "length_ang": 1.568, "bond_order": 0.92, "charge": -0.14, "angle_from_the_leaving_atom": 126}], "other_changing_bonds": [{"atoms": "O4–O5", "length_ang": 1.582, "bond_order": 0.86}]}, {"point": "the products' complex", "molecules": "GeH₄O₂ + SiH₃O⁻ + 3 H₂O", "free_energy_at_25_C_kJ_per_mol": {"ωB97M-V": -438.3, "PBE0-D3(BJ)": -424.3, "r²SCAN-D4": -439.2, "LC-ωPBE-D3(BJ)": -429.6, "CCSD(T)": -445.5, "ωB97M-V in C-PCM": -447.0}, "energy_without_thermal_terms_by_ωB97M-V_kJ_per_mol": -514.3, "centre": "Ge2", "centre's_charge": 1.16, "centre's_neighbours": [{"atoms": "Ge2–Si3", "group": "SiH₃(O), which leaves", "length_ang": 4.626, "bond_order": 0, "charge": 1.01}, {"atoms": "Ge2–O1", "group": "OH", "length_ang": 1.806, "bond_order": 0.77, "charge": -0.92, "hydrogen_bonds_accepted": 0}, {"atoms": "Ge2–O5", "group": "OH", "length_ang": 1.802, "bond_order": 0.77, "charge": -0.89, "hydrogen_bonds_accepted": 1}, {"atoms": "Ge2–H10", "group": "H", "length_ang": 1.529, "bond_order": 0.93, "charge": -0.1}, {"atoms": "Ge2–H11", "group": "H", "length_ang": 1.537, "bond_order": 0.89, "charge": -0.13}]}], "barrier": {"at_25_C_kJ_per_mol": {"ωB97M-V": 47.0, "PBE0-D3(BJ)": 41.6, "r²SCAN-D4": 32.2, "LC-ωPBE-D3(BJ)": 74.4, "CCSD(T)": 50.6, "ωB97M-V in C-PCM": 35.3}, "range_over_the_methods_kJ_per_mol": 42.2, "that_range_as_percent_of_ωB97M-V's_barrier": 90, "by_ωB97M-V_it_runs": "from the separate reactants to saddle 2", "its_parts_by_ωB97M-V_kJ_per_mol": {"energy_in_a_vacuum": -100.4, "the_continuum": 72.7, "zero_point_energy": 12.8, "thermal_enthalpy": -5.9, "minus_T_times_entropy": 67.7}, "the_same_rise_by_the_structures'_B3LYP-D4_kJ_per_mol": 50.5}, "rates": [{"celsius": 25, "barrier_by_ωB97M-V_kJ_per_mol": 47.0, "log10_of_the_rate_per_second_with_1_mol_per_L_of_etchant": {"ωB97M-V": 4.6, "PBE0-D3(BJ)": 5.5, "r²SCAN-D4": 7.2, "LC-ωPBE-D3(BJ)": -0.2, "CCSD(T)": 3.9, "ωB97M-V in C-PCM": 6.6}, "log10_of_the_dilute_rate_constant_from_the_separate_reactants_by_ωB97M-V_L_per_mol_s": 4.6}, {"celsius": 80, "barrier_by_ωB97M-V_kJ_per_mol": 58.7, "log10_of_the_rate_per_second_with_1_mol_per_L_of_etchant": {"ωB97M-V": 4.2, "PBE0-D3(BJ)": 5.0, "r²SCAN-D4": 6.3, "LC-ωPBE-D3(BJ)": 0.1, "CCSD(T)": 3.6, "ωB97M-V in C-PCM": 5.9}}], "ways_into_side_wells": [{"from": "the reactants' complex", "to": "an intermediate with the bond whole", "point": "saddle 3", "what": "Between the two ends of its descents, Si3–O7 forms and H18 moves from O7 to O4.", "unstable_mode_per_cm": "138i", "that_mode_mostly_changes": ["Si3–O7"], "free_energy_at_25_C_kJ_per_mol": {"ωB97M-V": 57.9, "PBE0-D3(BJ)": 53.7, "r²SCAN-D4": 47.1, "LC-ωPBE-D3(BJ)": 63.4, "CCSD(T)": 66.5, "ωB97M-V in C-PCM": 45.3}, "energy_without_thermal_terms_by_ωB97M-V_kJ_per_mol": -24.7, "centre": "Ge2", "centre's_charge": 0.62, "centre's_neighbours": [{"atoms": "Ge2–Si3", "group": "SiH₃(O), which leaves", "length_ang": 2.398, "bond_order": 0.95, "charge": 0.47}, {"atoms": "Ge2–O1", "group": "OH", "length_ang": 1.841, "bond_order": 0.73, "charge": -0.88, "hydrogen_bonds_accepted": 1, "angle_from_the_leaving_atom": 115}, {"atoms": "Ge2–H10", "group": "H", "length_ang": 1.549, "bond_order": 0.93, "charge": -0.12, "angle_from_the_leaving_atom": 114}, {"atoms": "Ge2–H11", "group": "H", "length_ang": 1.549, "bond_order": 0.93, "charge": -0.12, "angle_from_the_leaving_atom": 113}], "other_changing_bonds": [{"atoms": "Si3–O7", "length_ang": 2.337, "bond_order": 0.17}, {"atoms": "O4–H18", "length_ang": 1.078, "bond_order": 0.57}, {"atoms": "O7–H18", "length_ang": 1.399, "bond_order": 0.29}]}, {"from": "an intermediate with the bond whole", "to": "an intermediate with the bond broken and nothing in its place", "point": "saddle 4", "what": "Between the two ends of its descents, Ge2–Si3 breaks.", "unstable_mode_per_cm": "76i", "that_mode_mostly_changes": ["Ge2–Si3"], "free_energy_at_25_C_kJ_per_mol": {"ωB97M-V": 49.0, "PBE0-D3(BJ)": 54.2, "r²SCAN-D4": 47.4, "LC-ωPBE-D3(BJ)": 72.9, "CCSD(T)": 55.3, "ωB97M-V in C-PCM": 35.8}, "energy_without_thermal_terms_by_ωB97M-V_kJ_per_mol": -33.4, "centre": "Ge2", "centre's_charge": 0.2, "centre's_neighbours": [{"atoms": "Ge2–Si3", "group": "SiH₃(O), which leaves", "length_ang": 2.904, "bond_order": 0.36, "charge": 0.88}, {"atoms": "Ge2–O1", "group": "OH", "length_ang": 1.945, "bond_order": 0.63, "charge": -0.87, "hydrogen_bonds_accepted": 1, "angle_from_the_leaving_atom": 128}, {"atoms": "Ge2–H10", "group": "H", "length_ang": 1.606, "bond_order": 0.93, "charge": -0.17, "angle_from_the_leaving_atom": 117}, {"atoms": "Ge2–H11", "group": "H", "length_ang": 1.597, "bond_order": 0.94, "charge": -0.17, "angle_from_the_leaving_atom": 118}]}], "net_reaction": {"about": "That bond's reaction with the neutral reagent, between separate molecules in the continuum with no explicit water, each at 1 mol/L but for water, which is pure. The path's own products may differ from these, as by taking up water. Against eight measured equilibria, ωB97M-V's net reactions are 28 kJ/mol (109%) too favourable for the four in which HF replaces a borate's OH, and 6 (47%) off on average for the rest.", "smiles": "OO + [OH][GeH2][SiH3] >> O + [OH][GeH2][O][SiH3]", "free_energy_at_25_C_kJ_per_mol": {"ωB97M-V": -450.9, "PBE0-D3(BJ)": -429.9, "r²SCAN-D4": -442.4, "LC-ωPBE-D3(BJ)": -444.5, "CCSD(T)": -459.1, "ωB97M-V in C-PCM": -449.1}, "energy_without_thermal_terms_by_ωB97M-V_kJ_per_mol": -467.2}, "other_saddles_or_held_points": {"about": "These are the structures' own B3LYP-D4 energies, with no thermal terms, above the reactants' complex. None is on the paths above.", "list": [{"between": ["an intermediate with the bond broken and nothing in its place", "an intermediate with the bond broken and nothing in its place"], "is_a_saddle": true, "energy_kJ_per_mol": -13.0, "changing_bonds_ang": ["O–H 1.28", "O–H 1.15"]}, {"between": ["the products' complex", "an intermediate with the bond broken and nothing in its place"], "is_a_saddle": true, "energy_kJ_per_mol": 31.3, "changing_bonds_ang": ["O–H 1.50", "Ge–O 2.54", "O–O 1.62", "O–H 1.04"]}]}, "starts_in_the_search": 8505, "series": ["Ge–SiH₃, with H or OH on the centre, in which what changes is the number of OH groups on the centre", "MH₂(OH)–M′H₃, in which what changes is the elements M and M′", "GeH₂(OH)–SiH₃ with each etchant"], "structures_ang": {"the separate cluster": ["O 0.934 -1.454 -1.025", "Ge 0.444 0.295 -0.756", "Si -0.856 0.219 1.249", "H 1.469 -1.551 -1.828", "H -0.347 0.748 -2.002", "H 1.740 1.126 -0.638", "H -2.026 -0.675 1.054", "H -1.332 1.587 1.578", "H -0.026 -0.295 2.367"], "the reactants' complex": ["O -1.004 -0.507 -0.122", "Ge -0.795 -0.709 1.640", "Si 0.802 0.885 2.463", "O 0.650 -1.849 -1.502", "O 1.891 -1.602 -0.798", "O -0.160 1.775 -1.000", "O 2.351 0.955 -1.561", "O -3.428 -0.774 -1.079", "H -0.042 -1.326 -0.927", "H -2.170 -0.521 2.338", "H -0.314 -2.157 1.931", "H 1.102 0.638 3.900", "H 2.075 0.791 1.701", "H 0.284 2.273 2.334", "H 2.128 -0.681 -1.093", "H -0.539 0.888 -0.662", "H -0.688 2.002 -1.779", "H 1.434 1.317 -1.416", "H 2.502 1.026 -2.515", "H -3.583 -1.726 -1.160", "H -2.496 -0.697 -0.694"], "saddle 1": ["O -0.828 1.901 0.637", "Ge -1.116 0.372 1.615", "Si -1.913 -1.462 0.303", "O -0.856 -0.199 -1.692", "O -1.337 1.161 -1.916", "O 1.852 2.158 0.133", "O 1.539 -0.007 -1.349", "O 2.185 -1.951 0.399", "H -1.227 1.558 -1.013", "H -2.168 0.807 2.662", "H 0.219 0.077 2.334", "H -3.074 -1.142 -0.558", "H -2.498 -2.325 1.393", "H -0.884 -2.329 -0.316", "H 2.396 1.904 0.893", "H 1.821 1.342 -0.452", "H 1.951 -1.249 -0.269", "H 0.393 -0.087 -1.547", "H 1.992 -0.054 -2.203", "H 1.409 -2.531 0.419", "H 0.144 2.057 0.527"], "intermediate 1": ["O 0.033 2.040 1.022", "Ge -0.757 0.688 2.022", "Si -1.563 -1.089 0.623", "O -0.529 -0.373 -0.893", "O -0.891 0.980 -1.289", "O -0.931 -1.752 -3.183", "O 2.129 -0.528 -0.840", "O 2.749 1.555 0.785", "H -0.517 1.516 -0.536", "H -1.863 1.444 2.803", "H 0.324 0.271 3.055", "H -2.813 -0.811 -0.146", "H -2.278 -1.745 1.838", "H -0.712 -2.281 0.309", "H -0.804 -1.251 -2.335", "H -1.873 -1.656 -3.384", "H 2.603 0.773 0.191", "H 1.130 -0.471 -0.881", "H 2.429 -0.416 -1.754", "H 3.121 1.186 1.600", "H 1.013 1.919 0.993"], "saddle 2": ["O 1.621 1.059 -0.118", "Ge 0.986 0.999 1.665", "Si -0.429 -1.149 2.014", "O -1.195 -0.141 0.823", "O -2.496 -0.729 0.142", "O 1.374 -1.348 -1.498", "O -0.208 1.920 -1.935", "O -1.247 -0.633 -2.347", "H 2.452 1.553 -0.193", "H 2.344 0.956 2.461", "H 0.494 2.473 1.878", "H -1.496 -2.236 1.873", "H -0.525 -0.898 3.489", "H 0.792 -1.981 1.764", "H -2.546 -1.603 0.581", "H 1.543 -0.522 -0.990", "H 0.459 -1.220 -1.833", "H 0.492 1.654 -1.282", "H 0.276 2.298 -2.684", "H -1.754 -0.752 -1.513", "H -0.935 0.300 -2.297"], "the products' complex": ["O 2.716 0.172 -0.834", "Ge 1.540 -0.330 -2.109", "Si -2.390 1.146 -0.165", "O -1.043 0.383 0.293", "O 0.216 -1.254 -1.310", "O -0.791 -1.109 2.446", "O 1.174 1.682 0.873", "O 0.844 -2.821 0.917", "H 2.257 0.770 -0.191", "H 2.287 -1.306 -3.018", "H 0.943 0.922 -2.772", "H -2.250 2.635 -0.114", "H -2.786 0.811 -1.568", "H -3.565 0.806 0.696", "H -0.325 -0.632 -0.721", "H -0.305 -0.573 3.090", "H -0.923 -0.504 1.652", "H 1.079 2.596 0.566", "H 0.299 1.236 0.650", "H 0.706 -2.345 0.068", "H 0.318 -2.286 1.552"], "saddle 3": ["O -0.493 -1.775 0.820", "Ge -0.221 -1.701 -0.999", "Si -1.270 0.151 -2.102", "O -1.400 0.664 1.755", "O -0.479 1.074 2.796", "O 1.622 -0.568 2.140", "O -0.337 1.391 -0.354", "O 2.223 1.045 -0.015", "H -0.940 -0.965 1.164", "H 1.320 -1.744 -1.157", "H -0.772 -3.067 -1.480", "H -1.861 -0.642 -3.263", "H -0.407 1.089 -2.861", "H -2.516 0.689 -1.505", "H 0.310 0.486 2.643", "H 0.991 -1.180 1.694", "H 1.955 -0.011 1.394", "H -0.961 1.058 0.853", "H -0.526 2.314 -0.577", "H 1.234 1.200 -0.196", "H 2.527 0.491 -0.749"], "saddle 4": ["O 1.087 -1.513 1.217", "Ge -0.148 -1.882 -0.239", "Si -1.549 0.037 -1.908", "O -1.397 0.296 2.176", "O -0.011 0.402 2.568", "O 0.961 2.078 0.538", "O -1.452 0.996 -0.499", "O 2.953 0.267 -0.066", "H 1.825 -0.998 0.829", "H 0.734 -2.994 -0.989", "H -1.024 -2.911 0.612", "H -2.438 -1.152 -1.953", "H -0.340 -0.093 -2.754", "H -2.371 1.037 -2.702", "H 0.425 -0.400 2.100", "H 0.740 1.656 1.397", "H 0.205 1.793 -0.016", "H -1.394 0.549 1.217", "H -1.984 1.807 -0.586", "H 2.272 0.972 0.069", "H 2.906 0.054 -1.010"]}, "run_times": ["search by a learned potential (OrbMol-v2) plus a model of solvation, 3 runs (12 to 21 atoms): 128 to 1,288 s each on 16 vCPUs (AMD EPYC).", "convergence of saddles, with the descents to their ends, by B3LYP-D4 in C-PCM water, in PySCF, 6 runs (21 atoms): 277 to 483 s each on 8 vCPUs (AMD EPYC, Intel Xeon).", "relaxation of the lowest candidates by B3LYP-D4 in C-PCM water, in PySCF, 3 runs (21 atoms): 232 to 270 s each on 8 vCPUs (AMD EPYC, Intel Xeon).", "vibrations by B3LYP-D4 in C-PCM water, in PySCF, 7 runs (21 atoms): 346 to 1,012 s each on 16 vCPUs (AMD EPYC, Intel Xeon).", "def2-TZVPD single points in PySCF, in four functionals in SMD water, and in ωB97M-V also in C-PCM and a vacuum, 14 runs (3 to 21 atoms): 18 to 483 s each on 4 vCPUs (AMD EPYC, Intel Xeon).", "search by a learned potential (OrbMol-v2) plus a model of solvation, 4 runs (3 to 10 atoms): 10 to 192 s each on 4 vCPUs (AMD EPYC).", "relaxation of the lowest candidates by B3LYP-D4 in C-PCM water, in PySCF, 6 runs (3 to 12 atoms): 17 to 139 s each on 4 vCPUs (AMD EPYC).", "vibrations by B3LYP-D4 in C-PCM water, in PySCF, 6 runs (3 to 12 atoms): 7 to 170 s each on 4 vCPUs (AMD EPYC).", "search by a learned potential (OrbMol-v2) plus a model of solvation, with no result as it stopped with an error: 42 s on 16 vCPUs (Intel Xeon)."]}